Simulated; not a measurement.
{"formula": "Ba4Sr4Ca5", "space_group": "I4/m", "property": "Bader charges", "method": {"name": "r²SCAN, with Bader's analysis of the density", "program": "our DFT code", "known_error": "In our tests on over 100 crystals, our DFT code's and VASP's mean charges of an element differed by 0.01 e in the median, and by about 0.3 e at most, in perchlorates, where our DFT code's match a calculation with all the electrons."}, "notes": ["Sites are numbered by element in the order of the structure's list, and are given only where an element's atoms differ by 0.05 e or more.", "A Bader charge is not an oxidation state: in a salt it's usually smaller, and in an alloy it also counts how the atoms share the space.", "Our own script averages the atoms' charges, and gives any maximum of the density on a bond between two like atoms of a non-metal or metalloid to those atoms.", "Electrons between the atoms, as in an electride, count as an atom's unless the density has a maximum there."], "caution": "Some of these results are doubtful; see the notes after them.", "values": {"mean_charges_e": {"Ba": 0.44, "Sr": null, "Ca": -0.45}, "charges_of_unlike_sites_e": {"Ca1": 0.41, "Ca2": -0.67}, "mean_basin_volumes_Å3": {"Ba": 50.3, "Sr": 50.4, "Ca": 57.4}, "electrons_outside_the_atoms_per_formula_unit": null}, "structure": {"cell": {"a": 17.603, "c": 4.545}, "sites": [["Ba", "8h", 0.1479, 0.2329, 0], ["Sr", "8h", 0.0568, 0.633, 0], ["Ca", "2a", 0, 0, 0], ["Ca", "8h", 0.3268, 0.4587, 0]], "relaxed_in": "r²SCAN", "starting_structure": "a calculated one from the Alexandria database"}, "ground_state": {"method": "r²SCAN", "program": "our DFT code", "energy_above_hull_meV_per_atom": 17, "magnetic_order": "ferromagnetic"}, "notes_on_the_results": {"notes": ["The density has maxima away from the nuclei, whose 0.61 electrons per formula unit belong to no atom.", "Some are so faint that a small change of the density could remove them. Sr has +0.28 e with them and about +0.17 without, so its charge is not settled.", "The basins leave out 2% of the cell, where the density is under 0.001 electrons per bohr³ or belongs to no atom.", "The remaining notes are on the crystal's structure and ground state.", "The crystal's relaxation moved far from the starting structure.", "DFT often gives a metal weak moments that the real one lacks, so this one's may not be real."]}, "run_times": {"this_property": ["Our DFT code, r²SCAN single point with Bader charges (13 atoms, 160 k-points, spin-polarised): 21 min on 16 vCPUs (AMD EPYC)."]}}